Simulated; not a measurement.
{"formula": "LiLa2NbO6", "space_group": "P2_1/c", "property": "refractive index and optical absorption", "method": {"name": "r²SCAN by independent particles, moved to HSE06's gap, without excitons, local fields, phonons or spin–orbit coupling", "program": "dft", "known_error": "In our tests on 54 crystals with direct gaps over 1.2 eV, it missed the refractive index measured below the gap by 3% on average, while Abbe numbers were about a quarter too high, and absorption near the edge was often only half the measured."}, "notes": ["r²SCAN misplaces the f levels of La, so the transitions from or to them are unreliable.", "The onsets share the error of HSE06's gap. In our tests on 35 oxides of early transition metals to which it gave over 4 eV, HSE06's gap was always wider than the measured one, mostly an edge of absorption, by 1.0 eV on average.", "Coordinates of k are in the reciprocal axes of the conventional cell.", "The remaining notes are on the crystal's structure and ground state.", "In a wide-gap oxide of Ti, V, Nb, Ta, Mo or W, the gap in r²SCAN is typically 0 to 15% below the measured edge of absorption, by our tests."], "values": {"refractive_index_at_long_wavelengths": 2.1, "electronic_permittivity": 4.42, "refractive_index_at_589_nm": 2.15, "refractive_index_at_589_nm_by_polarisation": {"at 17° from c": 2.13, "along b": 2.15, "at 18° from a": 2.16}, "birefringence_at_long_wavelengths": 0.033, "birefringence_at_589_nm": 0.035, "abbe_number": 33, "onset_of_direct_absorption_at_1_per_μm_eV": 5.21, "onset_above_band_gap_eV": 0.13, "onset_of_direct_absorption_at_10_per_μm_eV": 5.4, "direct_absorption_at_589_nm_per_μm": 0, "efficiency_of_an_ideal_solar_cell_0.5_μm_thick_by_direct_absorption_percent": 0.0}, "structure": {"cell": {"a": 5.62, "b": 5.776, "c": 9.712, "beta": 125.07}, "sites": [["Li", "2a", 0, 0, 0], ["La", "4e", 0.238, 0.0509, 0.7482], ["Nb", "2d", 0.5, 0, 0.5], ["O", "4e", 0.1677, 0.1901, 0.454], ["O", "4e", 0.2603, 0.7156, 0.4482], ["O", "4e", 0.3531, 0.0311, 0.2596]], "relaxed_in": "r²SCAN", "starting_structure": "a calculated one from the Open Quantum Materials Database"}, "ground_state": {"method": "r²SCAN", "program": "dft", "energy_above_hull_meV_per_atom": 5, "magnetic_order": "none"}, "notes_on_the_results": {"notes": ["Every transition is moved up by 1.13 eV, which makes the least direct gap 5.16 eV, as in HSE06. The band gap in HSE06 is 5.09 eV, and without phonons nothing is absorbed between the two.", "The transition across r²SCAN's least direct gap, at a point near k = (0.2, 0, −0.2), is weak: its Kane energy 2|p|²/m is 0.05 eV, as a mean over polarisations. The first transition at that point whose mean Kane energy is 1 eV or more lies 1.90 eV higher.", "Some polarisation reaches 1 per μm at 5.19 eV, and at 5.28 eV all of them do, a spread of 0.09 eV. The first polarisation lies along b and the last at 6° from a, 90° apart.", "Up to 12 eV, the mean ε₂, smoothed, has peaks of 5.7 at 7.1 eV and 7.5 at 11.0 eV."]}, "run_times": {"this_property": ["HSE06 single point with band energies (20 atoms, 24 k-points, bands at 7 k-points): 28 s on 16 vCPUs (AMD EPYC).", "r²SCAN single point with independent-particle optics, 2 runs (20 atoms, 72 k-points): 29 s (1 k-point for the optics, 92 empty bands) and 10 min (116 empty bands) on 4 vCPUs (AMD EPYC).", "Together these used 50 vCPU-minutes."]}}